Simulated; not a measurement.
{"formula": "Ba3Zr2S7", "space_group": "P4_2/mnm", "property": "the gap and the moments in a hybrid functional", "method": {"name": "a hybrid functional, starting from the crystal as relaxed in r²SCAN+rVV10", "program": "dft", "settings": {"hybrid": "r2SCAN0"}, "run_in": "r²SCAN0", "as_run": ["The DFT code calculated the crystal as relaxed in r²SCAN+rVV10, with no atom moved, in r²SCAN0, which has 25% exact exchange at every range, with the rest of exchange and correlation from r²SCAN."], "in_general": "Bands and any moments are made self-consistent in the hybrid from the ground state's magnetic order, with atoms held and without spin–orbit coupling. The less a crystal screens, the more exact exchange it needs. In our tests against 125 nonmagnetic solids' measured gaps, HSE06 was mostly nearer where PBE0 gave under 5 eV, which averaged 0.5 too wide. PBE0 was nearer above. Beyond 6.5 eV both fell short. The DFT code gives the levels and the moments, and our own scripts find the band edges among them."}, "notes": ["The DFT code calculated the crystal as relaxed in r²SCAN+rVV10, with no atom moved, in r²SCAN0, which has 25% exact exchange at every range, with the rest of exchange and correlation from r²SCAN."], "structure": {"cell": {"a": 7.094, "c": 25.373}, "sites": [["Ba", "4f", 0.2455, 0.2455, 0], ["Ba", "8j", 0.2624, 0.2624, 0.1813], ["Zr", "8j", 0.2506, 0.2506, 0.4002], ["S", "4e", 0, 0, 0.1111], ["S", "4e", 0, 0, 0.4176], ["S", "4g", 0.2087, 0.7913, 0], ["S", "8h", 0, 0.5, 0.0956], ["S", "8j", 0.2174, 0.2174, 0.3019]], "relaxed_in": "r²SCAN+rVV10", "starting_structure": "a measured one from the Crystallography Open Database"}, "values": {"band_gap_by_r²SCAN0_in_eV": 2.48}, "notes_on_the_results": {"notes": ["Band gap (r²SCAN0): 2.48 eV, indirect, from M to Γ. The least direct gap is 2.54 eV, at Γ. r²SCAN+rVV10's own gap is 1.09 eV, and its least direct gap is 1.17 eV."]}, "run_times": {"this_calculation": ["r²SCAN0 single point with band energies (48 atoms, 9 k-points, bands at 6 k-points): 2.8 min on 32 vCPUs (Intel Xeon)."]}}